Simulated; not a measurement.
{"formula": "SrLuSi4N7", "space_group": "P6_3mc", "property": "relaxed structure and formation energy", "method": {"name": "r²SCAN", "program": "dft", "known_error": "On compounds other than oxides and halides in our tests, it missed measured formation enthalpies by 0.06 eV per atom and volumes by 1.6% on average. Its competing phases and elements may have used any of our builds. Put on one zero, their energies agreed within 0.13 meV per atom in nine of ten, but about one magnetic run in fifty ended in another state."}, "notes": ["A learned potential took the relaxation's first steps, and DFT finished it. No distortion of lower symmetry was looked for, except any that an order of spins or orbitals brings, so the crystal may be unstable against one.", "The hull is built from a list of measured and predicted phases of these elements, in the same method. Most of those were relaxed by a learned potential and then loosely by DFT, which in a few left the potential's cell as it was.", "A label such as Si1 counts that element's sites, in the structure's order.", "Our list of phases has no other structure of this formula, so none was compared.", "The gap in r²SCAN is typically 20 to 30% too narrow, by our tests."], "structure": {"cell": {"a": 5.975, "c": 9.732}, "sites": [["Sr", "2b", "1/3", "2/3", 0], ["Lu", "2b", "1/3", "2/3", 0.3711], ["Si", "2a", 0, 0, 0.4468], ["Si", "6c", 0.1737, 0.8263, 0.6808], ["N", "2a", 0, 0, 0.2556], ["N", "6c", 0.1544, 0.8456, 0.5064], ["N", "6c", 0.4896, 0.5104, 0.7346]], "relaxed_in": "r²SCAN", "before_relaxation": {"source": "a guess, made by putting other elements into another crystal's structure, and relaxing or resizing it with learned potentials", "space_group": "P6_3mc", "cell": {"a": 5.966, "c": 9.712}, "sites": [["Sr", "2b", "1/3", "2/3", 0], ["Lu", "2b", "1/3", "2/3", 0.3702], ["Si", "2a", 0, 0, 0.4448], ["Si", "6c", 0.1739, 0.8261, 0.6797], ["N", "2a", 0, 0, 0.2539], ["N", "6c", 0.1543, 0.8457, 0.5051], ["N", "6c", 0.4897, 0.5103, 0.734]]}}, "values": {"formation_energy_eV_per_atom": -1.494, "energy_above_hull_meV_per_atom": 0, "cohesive_energy_eV_per_atom": 5.98, "band_gap_eV": 3.58, "gap_is_direct": false, "least_direct_gap_eV": 3.74, "density_g_per_cm3": 5.22, "volume_Å3_per_atom": 11.57, "magnetic_order": "none", "dimensions_of_bonding": 3, "is_polar": true, "nearest_neighbours_Å": {"Si–N": 1.7, "Lu–N": 2.26, "Sr–N": 2.93}, "neighbours": {"Sr": "12 N (3 at 2.93, 6 at 2.99 and 3 at 3.05 Å) [SrN₁₂ anticuboctahedron]", "Lu": "6 N (3 at 2.26 and 3 at 2.27 Å) [LuN₆ octahedron]", "Si1": "4 N (3 at 1.70 and 1 at 1.86 Å) [SiN₄ tetrahedron]", "Si2": "4 N (1 at 1.71, 2 at 1.72 and 1 at 1.94 Å) [SiN₄ tetrahedron, uneven bonds]", "N1": "4 Si (1 at 1.86 and 3 at 1.94 Å)", "N2 and N3": "2 Si at 1.70 to 1.72 Å (113 to 117° apart), 1 Lu at 2.26 to 2.27 Å and 2 Sr at 2.93 to 3.05 Å"}, "shortest_distances_of_other_pairs_Å": {"Si–Si": 2.86, "Lu–Si": 3.44, "Sr–Si": 3.47, "Sr–Lu": 3.61}, "lowest_mixture_of_other_formulas": [{"formula": "Sr2Si5N8", "space_group": "Pmn2_1", "share_of_atoms": 0.577, "formation_energy_eV_per_atom": -1.392, "structure_is_from": "the Materials Project"}, {"formula": "Si3N4", "space_group": "P6_3/m", "share_of_atoms": 0.269, "formation_energy_eV_per_atom": -1.283, "structure_is_from": "the Materials Project"}, {"formula": "LuN", "space_group": "Fm-3m", "share_of_atoms": 0.154, "formation_energy_eV_per_atom": -2.068, "structure_is_from": "the Materials Project"}], "energy_above_that_mixture_meV_per_atom": -27}, "notes_on_the_results": {"notes": ["Through its 12 N, Sr shares faces with 4 Lu, edges with 12 Si, and corners with 12 Sr. Through its 6 N, Lu shares faces with 4 Sr, and corners with 12 Si. Through its 4 N, each Si shares edges with 3 Sr, and corners with 3 Lu and 6 Si (Si–N–Si 107 to 117°).", "The formation energy is relative to fcc Sr (ferromagnetic in r²SCAN, unlike the real metal; the moments lower that metal by about 8 meV per Sr atom), hcp Lu (ferromagnetic in r²SCAN, unlike the real metal; the moments lower that metal by about 25 meV per Lu atom), diamond Si and N₂ molecules.", "The relaxed crystal is itself among the listed phases, one built by analogy with a form of SrYSi₄N₇.", "No moments survive from a start with parallel spins.", "The band gap is indirect, from M to Γ. The least direct gap lies at Γ."]}, "run_times": {"relaxation_and_ground_state": ["The learned potential PET-MAD, first guess at the structure, which DFT may not use (26 atoms): 12 s on 4 vCPUs (Intel Xeon).", "r²SCAN single point, 2 runs (26 atoms): 19 s (48 k-points, spin-polarised) and 36 s (196 k-points) on 4 vCPUs.", "r²SCAN relaxation (26 atoms, 48 k-points, 5 steps): 9 s on 16 vCPUs (AMD EPYC).", "r²SCAN single point with band energies (26 atoms, 48 k-points, bands at 49 k-points): 23 s on 16 vCPUs (AMD EPYC).", "r²SCAN single point with band energies (26 atoms, 48 k-points, bands at 18 k-points): 25 s on 4 vCPUs (Intel Xeon).", "Together these used 15 vCPU-minutes."]}}